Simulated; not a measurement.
{"formula": "Mg2Ge", "space_group": "Fm-3m", "property": "the elastic constants, and the bulk, shear and Young's moduli", "method": {"name": "small strains, starting from the crystal as relaxed in LDA", "program": "our DFT code", "run_in": "LDA", "as_run": ["Our DFT code strained the relaxed crystal, in LDA."], "in_general": "The cell is strained slightly along each independent direction, its atoms are relaxed, and the elastic constants are read from the stresses, in the ground state's own method and magnetic order. The moduli are Hill's means for a dense polycrystal at 0 K. They say how a perfect crystal gives at first, and nothing of when it yields or breaks. Our DFT code, VASP or ABINIT gives the forces and stresses, and our own scripts fit the constants to them. Outside our DFT code they also relax the atoms, and they correct VASP's stress for its cutoff."}, "notes": ["Our DFT code strained the relaxed crystal, in LDA."], "structure": {"cell": {"a": 6.285}, "sites": [["Mg", "8c", 0.25, 0.25, 0.25], ["Ge", "4a", 0, 0, 0]], "relaxed_in": "LDA", "starting_structure": "a measured one from the Crystallography Open Database"}, "values": {"bulk_modulus_in_GPa": 56, "shear_modulus_in_GPa": 48, "Young's_modulus_in_GPa": 111}, "notes_on_the_results": {"notes": ["Elastic constants in GPa (atoms relaxed under strains of about 1%): C₁₁ = 120, C₁₂ = 24.6, C₄₄ = 47.5.", "A polycrystal, by Hill's mean: bulk modulus 56.4 GPa, shear modulus 47.6 GPa, Young's modulus 111 GPa, Poisson's ratio 0.17."]}, "run_times": {"this_calculation": ["Our DFT code, LDA relaxation in a fixed cell for the elastic constants, 2 runs (3 atoms, 17×17×17 k-mesh, 3 steps): 24 to 25 s each on 16 vCPUs (Intel Xeon)."]}}